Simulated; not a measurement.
{"reaction": "Y(thd)3 → Y(thd)2 + thd", "what": "Loss of thd from tris(2,2,6,6-tetramethyl-3,5-heptanedionato)yttrium as a radical, in the gas", "ligands": {"thd": "2,2,6,6-tetramethyl-3,5-heptanedionato"}, "about": "Each species is calculated as one uncharged molecule in vacuum, in its lowest form found, whatever its form in a real solid, liquid or vapour. Molecules are chosen to fill series, and some have never been made.", "series": ["Loss of thd from M(thd)3 as a radical, in the gas", "Loss of X from YX3 as a radical, in the gas"], "method": {"program": "The DFT code, in Gaussian basis sets, with all electrons and scalar relativity (X2C).", "structures": "Shapes, conformers and spins were searched with the learned potential OrbMol-v2. The lowest few of each spin were then relaxed in PBE0-D3(BJ), which also gave the harmonic vibrations. That used x2c-TZVPPall on C and H, and the energies' basis on other atoms.", "energies": "Single points on those structures, each with a search for lower electronic states, in x2c-TZVPPall (quadruple zeta from K on) with added diffuse functions, and with no counterpoise correction. Open shells are unrestricted, and so is a singlet where that lowers it. Each species has the spin that is lowest in ωB97M-V, which is the main method. ωB97M(2) is a double hybrid. Its second-order term can fail badly for a partly filled d shell, above all in the first row.", "thermal_terms": "An ideal gas at 1 bar, of rigid rotors with PBE0-D3(BJ)'s unscaled harmonic vibrations. The entropy of modes under about 100 cm⁻¹ is damped by Grimme's formula. Only one conformer counts, so entropies and free energies of floppy molecules are rough. All the methods share these terms, and the spin–orbit shift.", "charges_and_bond_orders": "Intrinsic charges and spin populations come from the DFT code's own form of intrinsic atomic orbitals, and bond orders are Wiberg–Mayer indices in similar orbitals.", "spin_orbit_coupling": "Its shift is that of self-consistent two-component PBE0, in a triple-zeta basis with spin–orbit core potentials on heavy atoms. A light degenerate radical has its first-order lowering instead, and a free F, Cl or Br atom has its hydride's shift plus that lowering (an atom's from the DFT code's built-in PBE atom)."}, "check_against_measurements": "This reaction counts as unchecked, as the check had too few cases like it. On 30 measured transition metals' bond enthalpies (nearly all to F, Cl or methyl, and none of them to Zr or Hf), ωB97M-V is off by a mean of 18 kJ/mol (4.8%), and passes the marks that were set beforehand.", "check_of_the_search": "Of 139 random reactions that were searched again, with 2.5 times the effort and other random starts, 0 of 263 species and 2 of 32 saddles came out over 4 kJ/mol lower. The largest fall in a barrier was 41 kJ/mol (13%). The reaction enthalpies moved by a mean of 0.1 kJ/mol (0.04%). That leaves out 1 whose repeat hadn't ended.", "doubts": ["Some of these results are doubtful; see the notes after them."], "products_less_reactants": {"enthalpy_at_298_K_kJ_per_mol": {"ωB97M-V": 563.8, "PBE0-D3(BJ)": 505.5, "r²SCAN-D4": 487.0, "ωB97M(2)": 560.9}, "agreement": "The 4 values agree on its sign. They span 77 kJ/mol, or 14% of ωB97M-V's.", "its_parts_kJ_per_mol": {"ωB97M-V electronic energy": 580.7, "spin–orbit shift": -0.1, "PBE0-D3(BJ) zero-point energy": -17.1, "heating to 298 K": 0.2}, "PBE0-D3(BJ)_entropy_at_298_K_J_per_mol_K": 212, "ωB97M-V_Gibbs_energy_at_1_bar_kJ_per_mol": {"298 K": 501, "500 K": 454, "700 K": 408}, "D3(BJ)_dispersion's_part_of_PBE0's_value_kJ_per_mol": 38.9}, "the_broken_bond_in_PBE0-D3(BJ)": {"ligand": "thd", "binds": "by 2 of its 2 possible donor atoms", "distances_Å": {"Y–O": [2.231, 2.239]}, "sum_of_those_bonds'_orders": 0.87, "ligand's_intrinsic_charge_e": -0.48, "ligand's_Bader_charge_e": -0.78, "electronic_energy_to_part_the_unrelaxed_fragments_kJ_per_mol": 629, "their_relaxation_afterwards_kJ_per_mol": {"the rest": -63, "the ligand": -43}}, "ceilings_on_the_rate": {"method": "A rough ceiling, as no path was searched: the equilibrium constant, times the rate at which the two products would rejoin if every collision of hard spheres 5 Å across did so, and at most kT/h. A barrier to rejoining, a change of spin or the need to line up makes the real rate lower, perhaps by powers of ten. It's the forward rate alone, in the high-pressure limit, so a small molecule at a reactor's pressure can be far slower, and a surface far faster. The rates aren't checked against measurements, and an error of 10 kJ/mol changes one 8-fold at 300 °C. The methods share their entropies, whose error can be tenfold too, and isn't in the spread.", "200 °C": {"log10_of_the_rate_per_s": {"ωB97M-V": -41.3, "PBE0-D3(BJ)": -34.9, "r²SCAN-D4": -32.9, "ωB97M(2)": -41.0}, "spread_across_methods_in_powers_of_ten": 8.5, "in_ωB97M-V": {"set_by": "the products' parting", "ΔH_kJ_per_mol": 563, "log10_of_the_prefactor_of_exp(−ΔH/RT)_per_s": 20.8}}, "300 °C": {"log10_of_the_rate_per_s": {"ωB97M-V": -30.4, "PBE0-D3(BJ)": -25.1, "r²SCAN-D4": -23.4, "ωB97M(2)": -30.1}, "spread_across_methods_in_powers_of_ten": 7.0, "in_ωB97M-V": {"set_by": "the products' parting", "ΔH_kJ_per_mol": 562, "log10_of_the_prefactor_of_exp(−ΔH/RT)_per_s": 20.8}}, "400 °C": {"log10_of_the_rate_per_s": {"ωB97M-V": -22.7, "PBE0-D3(BJ)": -18.2, "r²SCAN-D4": -16.8, "ωB97M(2)": -22.5}, "spread_across_methods_in_powers_of_ten": 6.0, "in_ωB97M-V": {"set_by": "the products' parting", "ΔH_kJ_per_mol": 561, "log10_of_the_prefactor_of_exp(−ΔH/RT)_per_s": 20.9}}}, "species": [{"species": "Y(thd)3", "name": "tris(2,2,6,6-tetramethyl-3,5-heptanedionato)yttrium", "formula": "C33H57O6Y", "spin": "singlet", "starts_relaxed": {"by the learned potential": 76, "by DFT, until clearly higher": 3}, "in_PBE0-D3(BJ)": {"bonds_to_the_centre": [{"ligand": "thd", "count": 3, "binds": "by 2 of its 2 possible donor atoms", "distances_Å": {"Y–O": [2.232, 2.234]}, "sum_of_those_bonds'_orders": 0.88, "ligand's_intrinsic_charge_e": -0.47}], "angles_degrees": {"O–Y–O": [75, 86, 90, 91, 93, 94, 97, 105, 110, 155, 162, 163]}, "centre's_charge_e": {"intrinsic": 1.43, "Bader": 2.34}, "dipole_moment_D": 0.64, "highest_filled_level_eV": -6.44, "orbital_gap_eV": 5.22, "zero_point_energy_kJ_per_mol": 2220.8, "entropy_at_298_K_J_per_mol_K": 1144, "strongest_harmonic_infrared_bands_[cm⁻¹,km/mol]": [[1491, 602], [1567, 1458], [1632, 1926], [3046, 442], [3120, 460]], "atoms_Å": "Y 0.000 0.000 0.000; C -0.609 -5.743 0.729; C 0.222 -4.482 0.925; C 0.469 -4.264 2.421; C 1.564 -4.640 0.205; C -0.440 -3.215 0.389; O 0.240 -2.157 0.528; C -1.706 -3.253 -0.207; C -2.383 -2.124 -0.684; C -3.748 -2.245 -1.358; C -4.287 -3.668 -1.408; C -3.589 -1.711 -2.785; C -4.727 -1.356 -0.588; O -1.929 -0.946 -0.605; H -1.569 -5.681 1.245; H -0.069 -6.599 1.138; H -0.797 -5.945 -0.328; H 1.002 -5.122 2.837; H 1.066 -3.368 2.585; H -0.473 -4.154 2.962; H 1.418 -4.800 -0.866; H 2.179 -3.752 0.339; H 2.100 -5.503 0.606; H -2.192 -4.207 -0.299; H -3.631 -4.332 -1.975; H -5.262 -3.667 -1.901; H -4.423 -4.086 -0.409; H -4.555 -1.723 -3.295; H -2.895 -2.329 -3.360; H -3.211 -0.690 -2.774; H -4.865 -1.718 0.434; H -5.700 -1.362 -1.083; H -4.363 -0.331 -0.543; C 3.893 2.758 0.735; C 4.298 1.544 -0.110; C 5.353 1.964 -1.123; C 4.869 0.458 0.804; C 3.014 1.005 -0.739; O 2.170 0.548 0.082; C 2.808 1.054 -2.124; C 1.638 0.613 -2.752; C 1.480 0.679 -4.270; C 0.291 1.600 -4.558; C 1.158 -0.735 -4.762; C 2.712 1.200 -4.996; O 0.639 0.147 -2.132; H 3.122 2.487 1.456; H 4.762 3.141 1.274; H 3.504 3.561 0.105; H 5.005 2.779 -1.760; H 6.242 2.316 -0.594; H 5.655 1.131 -1.761; H 5.170 -0.420 0.228; H 5.748 0.839 1.327; H 4.129 0.146 1.540; H 3.598 1.443 -2.740; H 0.096 1.630 -5.633; H -0.604 1.244 -4.050; H 0.495 2.620 -4.223; H 0.275 -1.125 -4.259; H 1.992 -1.415 -4.573; H 0.971 -0.718 -5.838; H 2.522 1.207 -6.071; H 2.956 2.222 -4.699; H 3.585 0.570 -4.818; C -2.133 4.563 -0.395; C -0.679 4.479 0.079; C 0.255 4.551 -1.133; C -0.381 5.641 1.015; C -0.484 3.104 0.716; O -0.696 2.125 -0.056; C -0.098 2.973 2.055; C 0.061 1.745 2.709; C 0.433 1.679 4.189; C 0.585 3.043 4.849; C 1.759 0.918 4.286; C -0.663 0.885 4.905; O -0.080 0.622 2.144; H -2.365 3.739 -1.069; H -2.823 4.523 0.450; H -2.297 5.505 -0.923; H 0.111 5.498 -1.657; H 1.302 4.487 -0.826; H 0.053 3.733 -1.823; H 0.652 5.622 1.368; H -1.043 5.644 1.883; H -0.531 6.583 0.483; H 0.052 3.871 2.626; H 1.376 3.633 4.382; H 0.849 2.908 5.900; H -0.343 3.617 4.812; H 2.562 1.463 3.784; H 1.673 -0.065 3.825; H 2.038 0.792 5.335; H -0.784 -0.097 4.450; H -0.398 0.755 5.957; H -1.620 1.408 4.858"}}, {"species": "Y(thd)2", "name": "bis(2,2,6,6-tetramethyl-3,5-heptanedionato)yttrium", "formula": "C22H38O4Y", "spin": "doublet", "⟨S²⟩_in_ωB97M-V": 0.77, "starts_relaxed": {"by the learned potential": 56, "by DFT, until clearly higher": 2}, "in_PBE0-D3(BJ)": {"bonds_to_the_centre": [{"ligand": "thd", "count": 1, "binds": "by 2 of its 2 possible donor atoms", "distances_Å": {"Y–O": [2.115, 2.115]}, "sum_of_those_bonds'_orders": 1.3, "ligand's_intrinsic_charge_e": -0.76}, {"ligand": "thd", "count": 1, "binds": "by 2 of its 2 possible donor atoms", "distances_Å": {"Y–O": [2.144, 2.145]}, "sum_of_those_bonds'_orders": 1.17, "ligand's_intrinsic_charge_e": -0.66}], "angles_degrees": {"O–Y–O": [83, 84, 123, 124]}, "centre's_charge_e": {"intrinsic": 1.41, "Bader": 2.19}, "centre's_intrinsic_spin_population": 0.24, "dipole_moment_D": 1.13, "highest_filled_level_eV": -3.24, "orbital_gap_eV": 1.31, "zero_point_energy_kJ_per_mol": 1472.9, "entropy_at_298_K_J_per_mol_K": 834, "strongest_harmonic_infrared_bands_[cm⁻¹,km/mol]": [[897, 2530], [1220, 2193], [1289, 1604], [1375, 934], [1388, 630]], "atoms_Å": "Y 0.000 0.000 0.000; C -3.485 -1.097 3.187; C -4.008 -0.845 1.768; C -4.504 0.601 1.667; C -5.171 -1.789 1.494; C -2.848 -1.017 0.801; O -1.843 -0.211 1.018; C -2.866 -1.958 -0.231; C -1.871 -2.213 -1.178; C -2.023 -3.275 -2.255; C -3.352 -4.015 -2.194; C -0.882 -4.285 -2.091; C -1.895 -2.591 -3.620; O -0.738 -1.564 -1.218; H -2.651 -0.433 3.414; H -3.144 -2.129 3.298; H -4.278 -0.920 3.917; H -3.693 1.302 1.861; H -4.905 0.806 0.671; H -5.298 0.779 2.396; H -5.964 -1.609 2.224; H -4.873 -2.836 1.581; H -5.595 -1.631 0.500; H -3.754 -2.562 -0.305; H -3.390 -4.758 -2.994; H -3.479 -4.542 -1.246; H -4.199 -3.339 -2.330; H -0.959 -4.807 -1.135; H -0.921 -5.030 -2.890; H 0.085 -3.784 -2.133; H -2.709 -1.880 -3.777; H -0.950 -2.054 -3.696; H -1.935 -3.336 -4.419; C 4.597 -0.947 1.271; C 4.100 0.410 1.782; C 5.247 1.410 1.735; C 3.626 0.259 3.231; C 2.900 0.816 0.938; O 1.915 -0.023 0.965; C 2.884 2.004 0.201; C 1.848 2.485 -0.605; C 1.960 3.802 -1.359; C 1.787 3.504 -2.853; C 0.818 4.710 -0.891; C 3.286 4.518 -1.145; O 0.727 1.862 -0.776; H 4.958 -0.868 0.243; H 3.798 -1.687 1.299; H 5.421 -1.301 1.894; H 4.947 2.389 2.113; H 5.636 1.534 0.723; H 6.066 1.050 2.362; H 3.279 1.215 3.630; H 4.448 -0.093 3.858; H 2.808 -0.458 3.298; H 3.766 2.616 0.261; H 1.799 4.436 -3.423; H 0.840 2.997 -3.039; H 2.596 2.870 -3.221; H 0.828 5.644 -1.457; H -0.147 4.226 -1.039; H 0.923 4.954 0.169; H 3.445 4.772 -0.095; H 3.290 5.449 -1.715; H 4.132 3.917 -1.487"}}, {"species": "thd", "name": "the neutral radical of the 2,2,6,6-tetramethyl-3,5-heptanedionato ligand", "formula": "C11H19O2", "smiles": "CC(C)(C)C(=O)C=C([O])C(C)(C)C", "spin": "doublet", "⟨S²⟩_in_ωB97M-V": 0.768}], "notes_on_the_results": {"doubts": ["Without the double hybrid the functionals' values of the reaction energy still span 77 kJ/mol, and no CCSD(T) decides between them.", "The DFT code warned of Y(thd)2 in ωB97M-V (changed spin), so that method's value is less sure.", "The DFT code warned of Y(thd)2 in ωB97M(2) (changed spin), so that method's value is less sure.", "The DFT code warned of Y(thd)2 in r²SCAN-D4 (changed spin), so that method's value is less sure."]}, "run_times": ["search over shapes, conformers and spins, with the learned potential OrbMol-v2, 3 runs (32 to 97 atoms): 176 to 1,964 s each on 4 vCPUs (AMD EPYC, Intel Xeon).", "PBE0-D3(BJ) relaxations and vibrations, in the DFT code, 2 runs (65 to 97 atoms): 147 to 202 s each on one H200.", "single points in four functionals, with PBE0's charges and bond orders, in the DFT code, 2 runs (65 to 97 atoms): 58 to 92 s each on one H200.", "PBE0-D3(BJ) relaxations and vibrations, in the DFT code (32 atoms): 229 s on 16 vCPUs (AMD EPYC).", "single points in four functionals, with PBE0's charges and bond orders, in the DFT code (32 atoms): 104 s on 16 vCPUs (AMD EPYC).", "PBE0 single points without and with spin–orbit coupling, in the DFT code, 2 runs (65 to 97 atoms): 171 to 234 s each on 32 vCPUs (AMD EPYC, Intel Xeon).", "PBE0 single points without and with spin–orbit coupling, in the DFT code (32 atoms): 446 s on 8 vCPUs (AMD EPYC).", "PBE0-D3(BJ) single points of the two unrelaxed fragments, in the DFT code (65 atoms): 77 s on 32 vCPUs (Intel Xeon)."]}